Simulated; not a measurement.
{"formula": "Ba2Ag4Zn3Ga", "space_group": "P-4m2", "property": "relaxed structure and formation energy", "method": {"name": "r²SCAN", "program": "dft", "known_error": "On alloys and other crystals with few anions or none in our tests, it missed measured formation enthalpies by 0.05 eV per atom and volumes by 1.5% on average. Its competing phases and elements may have used any of our builds. Put on one zero, their energies agreed within 0.13 meV per atom in nine of ten, but about one magnetic run in fifty ended in another state."}, "notes": ["A learned potential took the relaxation's first steps, and DFT finished it. No distortion of lower symmetry was looked for, except any that an order of spins or orbitals brings, so the crystal may be unstable against one.", "The hull is built from a list of measured and predicted phases of these elements, in the same method. Most of those were relaxed by a learned potential and then loosely by DFT, which in a few left the potential's cell as it was.", "In our tests the cohesive energies of 22 transition metals missed by 0.4 eV per atom on average, and a compound carries its elements' errors in proportion.", "The states at the Fermi level are averaged over about 0.1 eV.", "A label such as Ag1 counts that element's sites, in the structure's order.", "The formation energy is relative to bcc Ba, fcc Ag, hcp Zn and α-Ga.", "Our list of phases has no other structure of this formula, so none was compared."], "values": {"formation_energy_eV_per_atom": -0.22, "energy_above_hull_meV_per_atom": 64, "cohesive_energy_eV_per_atom": 2.5, "band_gap_eV": 0.0, "states_at_fermi_level_per_eV_per_atom": 0.48, "unenhanced_sommerfeld_coefficient_mJ_per_K2_per_mol_of_atoms": 1.14, "density_g_per_cm3": 6.93, "volume_Å3_per_atom": 23.29, "magnetic_order": "none", "dimensions_of_bonding": 3, "is_polar": false, "nearest_neighbours_Å": {"Ag–Zn": 2.67, "Ag–Ga": 2.69, "Ba–Ag": 3.5}, "neighbours": {"Ba": "8 Ag (4 at 3.50 and 4 at 3.61 Å), 7 Zn (2 at 3.52, 4 at 3.61 and 1 at 3.79 Å) and 2 Ga at 3.52 Å", "Ag1 and Ag2": "4 Zn at 2.67 Å, 4 Ag at 3.36 Å and 4 Ba at 3.50 Å", "Ag3": "3 Zn (1 at 2.68 and 2 at 2.69 Å), 2 Ga at 2.69 Å and 4 Ba at 3.61 Å", "Zn1": "4 Ag at 2.69 Å, 4 Ga at 3.36 Å and 4 Ba at 3.52 Å", "Zn2": "5 Ag (4 at 2.67 and 1 at 2.68 Å) and 5 Ba (4 at 3.61 and 1 at 3.79 Å)", "Ga": "4 Ag at 2.69 Å, 4 Zn at 3.36 Å and 4 Ba at 3.52 Å"}, "lowest_mixture_of_other_formulas": [{"formula": "BaAg3Zn2", "space_group": "Cmcm", "share_of_atoms": 0.671, "formation_energy_eV_per_atom": -0.225, "structure_is_from": "OQMD"}, {"formula": "BaGa2", "space_group": "P6/mmm", "share_of_atoms": 0.15, "formation_energy_eV_per_atom": -0.577, "structure_is_from": "the Materials Project"}, {"formula": "BaAg2", "space_group": "P6/mmm", "share_of_atoms": 0.097, "formation_energy_eV_per_atom": -0.291, "structure_is_from": "the Materials Project"}, {"formula": "BaZn13", "space_group": "Fm-3c", "share_of_atoms": 0.082, "formation_energy_eV_per_atom": -0.216, "structure_is_from": "the Materials Project"}], "energy_above_that_mixture_meV_per_atom": 64}, "structure": {"cell": {"a": 4.746, "c": 10.342}, "sites": [["Ba", "2g", 0, 0.5, 0.2484], ["Ag", "1a", 0, 0, 0], ["Ag", "1b", 0.5, 0.5, 0], ["Ag", "2g", 0, 0.5, 0.6219], ["Zn", "1c", 0.5, 0.5, 0.5], ["Zn", "2g", 0, 0.5, 0.8815], ["Ga", "1d", 0, 0, 0.5]], "relaxed_in": "r²SCAN", "before_relaxation": {"source": "a calculated one from the Alexandria database", "space_group": "P-4m2", "cell": {"a": 4.766, "c": 10.614}, "sites": [["Ba", "2g", 0, 0.5, 0.2507], ["Ag", "1a", 0, 0, 0], ["Ag", "1b", 0.5, 0.5, 0], ["Ag", "2g", 0, 0.5, 0.6226], ["Zn", "1c", 0.5, 0.5, 0.5], ["Zn", "2g", 0, 0.5, 0.8768], ["Ga", "1d", 0, 0, 0.5]]}}, "notes_on_the_results": {"notes": ["The BaAg₂ in the mixture lies 7 meV per atom below a measured form, which is in space group Imma (COD 2009180).", "No lower state came from starting with parallel spins."]}, "run_times": {"relaxation_and_ground_state": ["The learned potential PET-MAD, first guess at the structure, which DFT may not use (10 atoms): 20 s on 4 vCPUs (AMD EPYC).", "r²SCAN single point, 5 runs (10 atoms): from 16 s (144 k-points, light settings) to 33 s (384 k-points) on 4 vCPUs (AMD EPYC), summing to 2.2 min.", "r²SCAN relaxation, 2 runs (10 atoms, 5 steps): 14 s (192 k-points) and 22 s (384 k-points) on 16 vCPUs (AMD EPYC).", "r²SCAN single point with band energies (10 atoms, 196 k-points, bands at 121 k-points): 20 s on 16 vCPUs (AMD EPYC).", "Together these used 25 vCPU-minutes."]}}